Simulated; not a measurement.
{"formula": "Ba2UO2(PO4)2", "space_group": "P-1", "property": "Seebeck coefficient against doping and temperature", "of": {"carriers": "holes"}, "method": {"name": "Boltzmann equation at a constant relaxation time, on HSE06's bands with spin–orbit coupling, as our own script fitted them to its levels and r²SCAN's", "program": "The DFT code and BoltzTraP2 26.3.1", "known_error": "In our only tests with gaps over 1 eV in r²SCAN, on three oxides and TiCoSb, whose gaps reach 2.2 eV, it fell short of all 14 measured coefficients, typically by a third. Our checks add no k-points between the lines that a note describes, so a value can occasionally be off by several times what they show, above all where many bands cross near an edge, as in a supercell."}, "notes": ["Each mass is that of one parabolic band with as many holes and the same conductivity or Seebeck coefficient.", "The values without an axis are for grains of all orientations side by side. In so low a symmetry the axes are the conductivity's principal ones, which are found anew at each doping and temperature.", "While one sign of carrier conducts, the coefficient depends on how the relaxation time changes with energy, and not on its length. The second set of values has scattering in proportion to the density of states, which in doped crystals missed measurements by more, nearly always falling short, and sometimes had the wrong sign.", "Doping only moves the Fermi level in the static crystal's bands, which is crude at 10²¹ per cm³. Phonon drag and polarons are left out, and whether the crystal can be so doped or so heated isn't calculated.", "The remaining notes are on the crystal's structure and ground state.", "Where empty 5f levels set the gap, that in r²SCAN can be far narrower than a hybrid functional's, and we haven't tested it against measurement.", "With spin–orbit coupling a gap in r²SCAN is usually too narrow, so it needn't be nearer the real one than the gap without."], "caution": "Some of these results are doubtful; see the notes after them.", "values": {"net_doping_per_cm3": [1e+18, 1e+19, 1e+20, 1e+21], "seebeck_coefficient_microvolt_per_K": {"300 K": [684, 486, 288, 87], "600 K": [743, 545, 347, 150], "900 K": [796, 598, 400, 207]}, "seebeck_coefficient_with_scattering_by_density_of_states_microvolt_per_K": {"300 K": [640, 442, 244, 51], "600 K": [713, 514, 316, 120], "900 K": [764, 566, 368, 175]}, "seebeck_coefficient_by_axis_microvolt_per_K": {"best conducting": {"300 K": [686, 488, 289, 86], "600 K": [734, 535, 336, 134], "900 K": [774, 576, 377, 180]}, "second": {"300 K": [680, 482, 284, 85], "600 K": [746, 547, 349, 155], "900 K": [809, 610, 413, 226]}, "third": {"300 K": [685, 487, 289, 95], "600 K": [781, 582, 385, 200], "900 K": [843, 645, 447, 253]}}, "conductivity_over_relaxation_time_1e18_per_ohm_m_s": {"300 K": [0.0023, 0.023, 0.22, 1.5], "600 K": [0.0011, 0.011, 0.11, 0.86], "900 K": [0.00074, 0.0074, 0.073, 0.64]}, "conductivity_over_relaxation_time_by_axis_1e18_per_ohm_m_s": {"best conducting": {"300 K": [0.004, 0.039, 0.38, 2.7], "600 K": [0.0019, 0.019, 0.18, 1.4], "900 K": [0.0012, 0.012, 0.11, 0.97]}, "second": {"300 K": [0.0021, 0.02, 0.2, 1.3], "600 K": [0.00099, 0.0098, 0.096, 0.77], "900 K": [0.00068, 0.0068, 0.067, 0.6]}, "third": {"300 K": [0.00078, 0.0078, 0.074, 0.5], "600 K": [0.00043, 0.0043, 0.042, 0.36], "900 K": [0.00036, 0.0036, 0.035, 0.33]}}, "fermi_level_below_the_valence_band_top_eV": {"300 K": [-0.16, -0.1, -0.04, 0.03], "600 K": [-0.38, -0.26, -0.14, -0.01], "900 K": [-0.61, -0.43, -0.25, -0.06]}, "conductivity_mass_in_electron_masses": {"300 K": [12, 12, 13, 19], "600 K": [26, 26, 26, 33], "900 K": [38, 38, 39, 44]}, "seebeck_mass_in_electron_masses": {"300 K": [4.4, 4.4, 4.3, 3.0], "600 K": [3.5, 3.5, 3.4, 3.0], "900 K": [3.5, 3.5, 3.5, 3.4]}, "highest_power_factor_over_relaxation_time_1e10_W_per_m_K2_s": {"300 K": 2.2, "600 K": 2.1, "900 K": 2.7}, "doping_at_that_power_factor_per_cm3": {"300 K": 3e+20, "600 K": 6e+20, "900 K": 1e+21}, "seebeck_coefficient_at_that_power_factor_microvolt_per_K": {"300 K": 195, "600 K": 198, "900 K": 207}, "gap_of_these_bands_eV": 3.99}, "structure": {"cell": {"a": 6.755, "b": 8.674, "c": 9.163, "alpha": 105.51, "beta": 94.42, "gamma": 110.27}, "sites": [["Ba", "2i", 0.15, 0.0455, 0.2609], ["Ba", "2i", 0.1844, 0.5803, 0.8066], ["U", "2i", 0.4974, 0.7462, 0.2876], ["P", "2i", 0.2089, 0.821, 0.5298], ["P", "2i", 0.2258, 0.3086, 0.0364], ["O", "2i", 0.0019, 0.8086, 0.9617], ["O", "2i", 0.0572, 0.7212, 0.6154], ["O", "2i", 0.1426, 0.7391, 0.3517], ["O", "2i", 0.2071, 0.008, 0.5735], ["O", "2i", 0.2471, 0.5017, 0.1016], ["O", "2i", 0.2546, 0.2855, 0.8656], ["O", "2i", 0.3934, 0.2733, 0.1268], ["O", "2i", 0.4421, 0.834, 0.5619], ["O", "2i", 0.4133, 0.388, 0.6269], ["O", "2i", 0.4298, 0.8676, 0.1735]], "relaxed_in": "r²SCAN", "starting_structure": "a measured one from the Crystallography Open Database"}, "ground_state": {"method": "r²SCAN", "program": "dft", "energy_above_hull_meV_per_atom": 0, "magnetic_order": "none"}, "notes_on_the_results": {"notes": ["Those differ slightly, which adds to the error of any difference between the runs, and can by itself fail a check.", "The holes are so heavy that they may hop rather than move in bands, which the calculation assumes.", "The bands are r²SCAN's, corrected by a fit to HSE06's own levels at 37 k-points. Near the edges the fit misses a point that is left out of it by about 4 meV, on average.", "The bands have a gap of 3.99 eV, against a gap of 2.30 eV in r²SCAN with spin–orbit coupling. HSE06 places f bands only roughly, so these results would be unreliable if the narrow f bands of U lay near a band edge, which this calculation doesn't tell.", "Within 0.3 eV of their top, the valence bands have maxima at the zone-boundary point k = (0.5, 0, 0) (one valley), at the zone-boundary point k = (0, 0.5, −0.5) (one valley, 0.15 eV lower), at the zone-boundary point k = (0, 0.5, −0.5) (one valley, 0.21 eV lower) and at the zone-boundary point k = (0.5, −0.5, 0.5) (one valley, 0.28 eV lower). Here k is in the reciprocal axes of the conventional cell. Valleys with a barrier of under 15 meV between them count as one. Where two bands cross, the interpolation can make the crossing look like a valley.", "The sums count the calculated bands' states within 1.2 eV of the band edges, with BoltzTraP2's limit on the Fermi function's argument (fd._FD_XMAX) set to 60. For the second set, our script finds the mean squared velocity at each energy in bins of 0.005 meV, on up to eight randomly shifted k-meshes.", "BoltzTraP2 interpolated the bands from 388 k-points that symmetry leaves distinct, and misses further points near the edges by about 1 meV. The crystal's lattice planes lie up to 8.7 Å apart, so each k-point near a band edge was put on a line of 16 across the zone, at right angles to those planes. As a check, the sums were repeated with lines of half as many, and with a Fourier series that is smoother from one line to the next, each time with other random shifts. That changes the given tables of Seebeck coefficients and conductivities by 2% or less, with a coefficient's size taken as at least 86 μV/K and at most 500.", "The highest power factor is sought among the dopings of 10¹⁷ to 10²¹ per cm³ that give the coefficient the carriers' own sign, and leave the Fermi level within 0.5 eV of the gap. At 900 K it is still rising at one of those limits."]}, "run_times": {"this_property": ["r²SCAN+SOC single point with band energies, 4 runs (30 atoms, 36 k-points): from 24 s (bands at 4 k-points) to 2.2 min (bands at 40 k-points) on 16 vCPUs, summing to 4.0 min.", "Gaussian-process model of a hybrid's correction to the bands, 3 runs: 1 to 2 s each on 4 vCPUs (AMD EPYC), summing to 5 s.", "HSE06+SOC single point with band energies, 5 runs (30 atoms, 12 k-points, bands at 6 k-points, light settings): 10 to 19 min each on 32 vCPUs (Intel Xeon), summing to 69 min.", "r²SCAN+SOC single point with band energies, 5 runs (30 atoms, 36 k-points): from 9.6 min to 23 min (both of those: bands at 69 k-points) on 16 vCPUs (Intel Xeon), summing to 88 min.", "BoltzTraP2, band interpolation and Boltzmann transport, 3 runs (30 atoms, 22 bands): from 19 s (196 irreducible k-points) to 26 s (388 irreducible k-points) on 4 vCPUs (Intel Xeon), summing to 66 s.", "BoltzTraP2, band interpolation and search for valleys (30 atoms, 22 bands, 50 irreducible k-points): 2 s on 4 vCPUs (Intel Xeon).", "Together these used 61 vCPU-hours."]}}